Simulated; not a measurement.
{"formula": "TlYSiS4", "space_group": "P2_1/m", "property": "Bader charges", "method": {"name": "r²SCAN+rVV10, with Bader's analysis of the density", "program": "our DFT code", "known_error": "In our tests on over 100 crystals, our DFT code's and VASP's mean charges of an element differed by 0.01 e in the median, and by about 0.3 e at most, in perchlorates, where our DFT code's match a calculation with all the electrons."}, "notes": ["A Bader charge is not an oxidation state: in a salt it's usually smaller, and in an alloy it also counts how the atoms share the space.", "Our own script averages the atoms' charges, and gives any maximum of the density on a bond between two like atoms of a non-metal or metalloid to those atoms.", "The values leave out spin–orbit coupling.", "The remaining notes are on the crystal's structure and ground state.", "The gap in r²SCAN+rVV10 is typically 20 to 30% too narrow, by our tests.", "With spin–orbit coupling a gap in r²SCAN+rVV10 is usually too narrow, so it needn't be nearer the real one than the gap without."], "caution": "The crystal's structure or ground state is in some doubt; see the notes after the results.", "structure": {"cell": {"a": 6.346, "b": 6.502, "c": 8.579, "beta": 108.21}, "sites": [["Tl", "2e", 0.2413, 0.25, 0.4347], ["Y", "2e", 0.2679, 0.25, 0.9468], ["Si", "2e", 0.7175, 0.25, 0.8224], ["S", "2e", 0.9189, 0.25, 0.0716], ["S", "2e", 0.9105, 0.25, 0.6636], ["S", "4f", 0.5045, 0.0032, 0.2143]], "relaxed_in": "r²SCAN+rVV10", "starting_structure": "a calculated one from the Alexandria database"}, "values": {"mean_charges_e": {"Tl": 0.71, "Y": 2.05, "Si": 2.71, "S": -1.37}, "mean_basin_volumes_Å3": {"Tl": 30.1, "Y": 14.7, "Si": 5.3, "S": 29.5}}, "ground_state": {"method": "r²SCAN+rVV10", "program": "our DFT code", "energy_above_hull_meV_per_atom": 5, "magnetic_order": "none"}, "notes_on_the_results": {"notes": ["The remaining notes are on the crystal's structure and ground state.", "The crystal lies 5 meV per atom above another structure of this formula, one built by analogy with a form of CsDySiS₄, in space group P2_12_12_1."]}, "run_times": {"this_property": ["Our DFT code, r²SCAN+rVV10 single point with Bader charges (14 atoms, 120 k-points): 8 s on 16 vCPUs (Intel Xeon)."]}}